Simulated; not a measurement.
{"formula": "KNaNb2O6", "space_group": "Pm", "property": "band gap", "method": {"name": "HSE06, without phonons or spin–orbit coupling, but for the values that name the coupling", "program": "dft", "known_error": "In our tests on 25 oxides of early transition metals to which it gave 2 to 4 eV, HSE06 missed the measured gap, mostly an edge of absorption, by 0.4 eV on average, and was usually too wide."}, "notes": ["Coordinates of k are in the reciprocal axes of the conventional cell."], "values": {"band_gap_eV": 3.35, "gap_type": "indirect", "valence_top_at": "zone-boundary point k = (0.5, 0.5, 0)", "conduction_bottom_at": "Γ", "least_direct_gap_eV": 3.75, "least_direct_gap_at": "zone-boundary point k = (0.5, 0, 0)", "band_gap_with_spin_orbit_eV": 3.35}, "structure": {"cell": {"a": 4.053, "b": 3.94, "c": 7.973, "beta": 90.42}, "sites": [["K", "1a", 0, 0, 0], ["Na", "1a", 0.0538, 0, 0.492], ["Nb", "1b", 0.5148, 0.5, 0.7421], ["Nb", "1b", 0.5183, 0.5, 0.248], ["O", "1a", 0.4718, 0, 0.2652], ["O", "1a", 0.4679, 0, 0.7565], ["O", "1b", 0.4635, 0.5, 0.5073], ["O", "1b", 0.481, 0.5, 0.0099], ["O", "1b", 0.9719, 0.5, 0.751], ["O", "1b", 0.9753, 0.5, 0.2636]], "relaxed_in": "r²SCAN", "starting_structure": "a calculated one from the Materials Project"}, "ground_state": {"method": "r²SCAN", "program": "dft", "energy_above_hull_meV_per_atom": 12, "band_gap_eV": 2.43, "magnetic_order": "none"}, "notes_on_the_results": {"notes": ["Spin–orbit coupling doesn't change the gap in r²SCAN on this structure, and so is taken not to change HSE06's."]}, "run_times": {"this_property": ["HSE06 single point (10 atoms, 64 k-points): 11 s on 16 vCPUs (AMD EPYC).", "r²SCAN+SOC single point with band energies (10 atoms, 64 k-points, with a search for the band edges over many further k-points): 48 s on 16 vCPUs (Intel Xeon).", "Together these used 16 vCPU-minutes.", "Of these, the runs added for a study of the band edges with spin–orbit coupling (methods run: r²SCAN+SOC) used 13 vCPU-minutes.", "A calculation may also rest on runs that weren't added for it."]}}